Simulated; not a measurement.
{"step": "CH3N* → CH3* + N*", "face": "D0₂₃-ZrAl₃(110)", "about": "Part of a network of reactions for the thermal atomic layer deposition of ZrAl3 on itself. The slab was cut from the crystal at rev-vdW-DF2's lattice (a = 4.007, c = 17.296 Å), and is 8.6 Å thick, with its lowest 57% of atoms held and Al outermost. In rev-vdW-DF2 it had the lowest surface energy of 26 endings of 5 low-index faces that aren't polar, each in its smallest cell, at chemical potentials midway between those of the film's equilibria with its two neighbouring solids. In rev-vdW-DF2's tests of this slab with Cl, CO and an adatom, a finer k-mesh than the energies' moved an energy of adsorption by up to 0.03 eV (1.9%), a wider cell (where the site was the same) by 0.01 eV (0.7%), and more held layers by 0.05 eV (3.6%), where the percentages are of those energies' mean size. The film is taken to be this form of the crystal, though it may grow in another, or be amorphous.", "method": "Plane-wave PAW DFT in our DFT code. rev-vdW-DF2 made the structures and vibrations, from starts that learned potentials proposed, and r²SCAN+rVV10, optB88-vdW and RPBE are single points on those structures. optB88-vdW is close kin to rev-vdW-DF2, so their agreement shows little, and RPBE has no dispersion, so it binds large fragments too weakly. A star marks what is adsorbed. Each fragment is alone in its cell on a clean face, where a film that grows is crowded and rough. Energies are electronic, with no zero-point energy unless they say so. The slab is Al66Zr18, with its lowest 48 atoms held, in a cell of 1.47 nm² by 25 Å, with a dipole correction. Its k-mesh is 2×2 shifted for structures and 3×3 shifted for energies, which are extrapolated from a Gaussian smearing of 0.2 eV. Each energy had a search for lower electronic states. rev-vdW-DF2's also tested for a magnet, and the other methods have spin only where it found one. Wavenumbers are with the slab held still, so by the reduced mass the stretch of a bond to one of its atoms is too low, by up to about half where that atom is much the lighter. Reactants and products are each at their lowest found, and apart, from runs that aren't among those timed here. Atoms count as bonded within 1.22 times the sum of their covalent radii plus 0.1 Å, and hollows of different stacking aren't told apart.", "search": "The learned potential PET-MAD began 18 scans and 40 guesses with the bonds half made, and refined the lowest, which it also tried at 24 other places. Another learned potential climbed from 32 copies of the lowest tops. DFT tried 2 of the lowest paths, and a lower one may exist. Moves between sites and conformers are taken to be faster than the step. One calculator jumped between all these structures, which is the likely cause of any warning on its trajectory's energy.", "known_errors": ["Against 15 barriers of small molecules on Ru, Rh, Ir and NiAl, derived from measurements (three are those of functionals that match molecular beams, one of them RPBE), the mean absolute error was 0.41 eV (46% of the mean size) in rev-vdW-DF2, 0.50 (55%) in r²SCAN+rVV10, 0.35 (39%) in optB88-vdW and 0.16 (18%) in RPBE. On average rev-vdW-DF2 put the 7 from the gas 0.56 eV (77%) too low, the 5 splittings on the surface 0.29 eV (31%) too low and the 3 recombinations 0.28 eV (22%) too high. In rev-vdW-DF2, 29 differences between them of over 0.2 eV (0.87 on average) were 58% off, and 86% had the right sign. So rev-vdW-DF2 missed our pass mark (0.2 eV and 25%, with differences under 50% off and 85% right in sign). RPBE met it. Trends between faces are barely tested. No measured case had a halogen, a precursor or a large ligand, or was on Mo or a silicide.", "A random 162 steps were searched again on PET-MAD alone, about three times as hard and from another seed. In rev-vdW-DF2 its top was over 0.1 eV lower (about 14% of a typical barrier) in 24, and that much higher in 11. Only 10 of the lower ones were converged saddles that lead to the products, and those were at most 0.5 eV lower.", "As a test of the program alone, VASP made r²SCAN+rVV10 single points on the same structures for 1099 steps of smaller fragments without spin. Its barriers differed from our DFT code's by a mean 0.004 eV (0.6% of their mean size), and by at most 0.03."], "outcome": "The top is a saddle that was converged on DFT's forces, with a negative curvature along its mode. DFT relaxations from its two sides gave the structures before and after it. Those could stop at 0.05 eV/Å, so either may be a shelf and no true minimum.", "top_above_the_reactants_eV": {"rev-vdW-DF2": 1.66, "r²SCAN+rVV10": 1.69, "optB88-vdW": 1.63, "RPBE": 1.62, "range": "0.07 eV, 4% of their mean size (0.06 eV without RPBE)"}, "reaction_energy_eV": {"rev-vdW-DF2": -0.17, "r²SCAN+rVV10": -0.23, "optB88-vdW": -0.26, "RPBE": -0.27, "range": "0.10 eV, 43% of their mean size (0.09 eV without RPBE)", "signs": "agree"}, "rates": {"about": "By transition-state theory, at kT/h over the highest in free energy of the top and the two sides, with no tunnelling, diffusion or count of equivalent paths. Where two fragments meet, a constant is per site, and is to be multiplied by both coverages. The adsorbate's atoms vibrate harmonically on a rigid slab, with imaginary modes and those under 50 cm⁻¹ raised to that, which understates the entropy of what is loosely bound.", "°C": [200, 300, 400], "forward": {"rev-vdW-DF2_zero_point_change_to_the_top_eV": -0.13, "rev-vdW-DF2_prefactor_over_the_top_at_300_°C_per_s": "1.2e+14", "log10_rate_constant_per_s": {"rev-vdW-DF2": [-2.3, 0.6, 2.7], "r²SCAN+rVV10": [-2.7, 0.3, 2.5], "optB88-vdW": [-2.0, 0.9, 2.9], "RPBE": [-1.9, 1.0, 3.0], "range": [0.8, 0.7, 0.5], "range_without_RPBE": [0.7, 0.6, 0.4]}}, "backward": {"rev-vdW-DF2_zero_point_change_to_the_top_eV": -0.02, "rev-vdW-DF2_prefactor_over_the_top_at_300_°C_per_s": "6.7e+12", "log10_rate_constant_per_s": {"rev-vdW-DF2": [-6.5, -3.1, -0.7], "r²SCAN+rVV10": [-7.5, -3.9, -1.4], "optB88-vdW": [-7.2, -3.7, -1.2], "RPBE": [-7.1, -3.6, -1.2], "range": [1.0, 0.8, 0.7], "range_without_RPBE": [1.0, 0.8, 0.7]}}}, "in_rev-vdW-DF2": {"apart": {"CH3N*": "N to 2 Al and 1 Zr", "CH3*": "C to 1 Al", "N*": "N to 2 Al and 2 Zr"}, "along_the_path": {"before": {"eV_against_the_top_on_the_structures_mesh": -1.63, "parting_C1–N5_Å": 1.48, "bonded": "N to 2 Al and 1 Zr"}, "top": {"eV_against_the_top_on_the_structures_mesh": 0.0, "parting_C1–N5_Å": 2.13, "bonded": "C to 1 Al; N to 2 Al and 2 Zr"}, "after": {"eV_against_the_top_on_the_structures_mesh": -1.84, "parting_C1–N5_Å": 3.27, "bonded": "C to 1 Al; N to 2 Al and 2 Zr"}}, "at_the_top": {"bonds_to_the_slab_Å": {"C1–Al(s)": [2.31], "N5–Al(s)": [1.81, 1.81], "N5–Zr(s)": [2.46, 2.48]}, "own_bonds_Å": {"C1–H2": 1.09, "C1–H3": 1.09, "C1–H4": 1.1}, "bader_charge_e": -2.01, "bader_charges_e": {"C1": -0.24, "H2": 0.04, "H3": 0.03, "H4": 0.03, "N5": -1.87}, "work_function_eV": {"clean": 4.21, "with_it": 4.03}, "d_band_centre_of_the_bonded_atoms_when_clean_eV": 1.24, "largest_move_of_a_slab_atom_Å": 0.41, "wavenumbers_cm-1": "516i 43 69 194 241 254 611 684 800 1045 1349 1394 2938 3066 3115", "structure_Å": "C1 0.00 0.00 2.14; H2 -0.60 0.87 2.43; H3 -0.43 -0.94 2.49; H4 1.06 0.07 2.43; N5 -0.57 -0.58 0.17; Al(s) 0.69 0.72 0.06; Zr(s) 0.82 -1.89 -1.37; Zr(s) -1.92 0.81 -1.37; Al(s) -1.84 -1.85 0.02"}}, "run_times": ["a search for a fragment's poses with the learned potential PET-MAD (89 atoms): 241 s on 16 vCPUs (Intel Xeon).", "a search for a step's saddles with the learned potential PET-MAD (89 atoms): 826 s on 16 vCPUs (AMD EPYC).", "rev-vdW-DF2 search for a saddle and its ends in our DFT code, with the learned potential PET-MAD choosing the steps (89 atoms): 513 s on 16 vCPUs (AMD EPYC).", "rev-vdW-DF2 relaxation of a slab in our DFT code (84 atoms): 34 s on 16 vCPUs (Intel Xeon).", "rev-vdW-DF2 single point on a slab in our DFT code, with a search for lower electronic states, 3 runs (84 to 89 atoms): 63 to 661 s each on 16 vCPUs (AMD EPYC, Intel Xeon).", "r²SCAN+rVV10 single point on a slab in our DFT code, with a search for lower electronic states, 2 runs (84 to 89 atoms): 99 to 109 s each on 16 vCPUs (AMD EPYC).", "optB88-vdW single point on a slab in our DFT code, with a search for lower electronic states, 2 runs (84 to 89 atoms): 35 to 56 s each on 16 vCPUs (AMD EPYC).", "RPBE single point on a slab in our DFT code, with a search for lower electronic states, 2 runs (84 to 89 atoms): 31 to 75 s each on 16 vCPUs (AMD EPYC, Intel Xeon).", "searches for saddles and their ends with a learned potential, and not DFT (89 atoms): 32 s on one shared H100.", "rev-vdW-DF2 force constants of an adsorbate by finite differences in our DFT code (89 atoms): 398 s on 16 vCPUs (AMD EPYC)."]}